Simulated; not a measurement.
{"material": "Fm-3m Au(111) on P6₃/mcm Hf₅Si₃(0001)", "family": "joints between two conductors", "design": {"substrate": "Hf5Si3", "film": "Au", "fit": 1}, "method": "One abrupt interface between two stoichiometric slabs in vacuum, at 0 K, with the film strained to the substrate. Indices are on the axes of each space group's standard setting. Each crystal was relaxed beforehand in r²SCAN+rVV10 in VASP. The learned potential PET-MAD ranked its faces and endings, and with D3 chose the arrangement, and but for magnetic metals and some other magnets set the film's thinning and inner displacements and each slab's far face, which DFT holds as they are. r²SCAN+rVV10 in our DFT code (PAW, 480 eV, dipole correction) relaxed up to 6 Å on each side of the interface, and the same atoms of each slab alone, for up to three pairs of endings. The values are those of the pair with the highest work of separation less the cost of its two cuts, which is the potential's less what the bare slabs gain in DFT.", "check_against_measurements": {"summary": "The works were compared with published values for 30 pairs. The 6 pairs of solid elements, whose values rest on estimated surface energies, were 0.27 J/m² off (root mean square), but the 24 of a metal on a carbide, nitride or boride, mostly measured as liquid drops and then raised by 28% (the median by which the solid metals' calculated surface energies exceed their liquids' measured surface tensions), were 1.3 J/m² too high on average, and their differences hardly beat predicting none (1.15 against 1.26 J/m²). The work functions of 41 faces, nearly all of elements, were 0.31 eV off, and 0.11 eV too low on average. Works between other compounds, and the distance, are unchecked. About a fifth of the library was added after this comparison: most of its magnets, ordered alloys and semimetals, every crystal of over 24 atoms, and those with Pr, Nd or a noble gas.", "properties": {"work of separation": {"bar": "missed, with an error in a change of 1.18 J/m², against a bar of 0.45 and 1.44 for predicting no change", "least_change_taken_as_resolved": "1.45 J/m²"}, "contact potential": {"bar": "missed, with an error in a change of 0.41 eV, against a bar of 0.30 and 0.82 for predicting no change", "least_change_taken_as_resolved": "0.45 eV"}}}, "warnings": ["Nothing tests how far the two crystals would react in time, or whether this interface could be grown. Other faces, endings or oxygen contents can give very different values."], "caution": "Some of these results are doubtful; see the notes after them.", "substrate": {"formula": "Hf5Si3", "space_group": "P6_3/mcm", "lattice_lengths_A": [7.846, 7.846, 5.456], "face": "(0001)", "cells_in_the_ending": 1, "outer_planes_before_relaxing": "Hf₂, Hf₃Si₃ at 1.4 Å, Hf₂ at 2.7 Å", "on_the_relaxed_bare_face": "each element's outermost atom lies at a depth of 0.0 Å for Hf and 1.2 Å for Si", "bare_work_function_eV": 3.12}, "film": {"formula": "Au", "space_group": "Fm-3m", "lattice_lengths_A": [4.112, 4.112, 4.112], "face": "(111)", "cells_in_the_ending": 1, "outer_planes_before_relaxing": "Au, Au at 2.4 Å", "note": "The lattice lengths are the unstrained crystal's, and the bare levels the strained film's.", "bare_work_function_eV": 5.21}, "fit": "7 cells of Au(111) on 1 of Hf₅Si₃(0001), with [2-31] along [11-20], in 53.3 Å² and 75 atoms; the film is strained by +2.0% and +2.0% in the plane and −2.7% along its normal", "values": {"work_of_separation_J_per_m2": 4.02, "shortest_distance_across_A": 2.47, "contact_potential_eV": 2.09}, "standard_errors": {}, "definitions": {"work_of_separation_J_per_m2": "The energy to part the interface into two relaxed slabs, with the film still strained.", "shortest_distance_across_A": "The shortest distance between an atom of the substrate and one of the film.", "contact_potential_eV": "The film's work function less the substrate's, on the bare faces that join."}, "search": ["the learned potential PET-MAD, with D3's dispersion, relaxed 64 placings of 3 pairs of endings, and has a work of separation of 4.00 J/m² for this one", "Hf₅Si₃ ends, before relaxing and in one cell of its face, in Hf₂, Hf₃Si₃ at 1.4 Å, Hf₂ at 2.7 Å"], "other_endings": ["in the same DFT with Hf₅Si₃ ending in Hf, Hf₃Si₃ at 1.4 Å, Hf₂ at 2.7 Å (the cut goes through a plane of Hf₂, and leaves it partly filled, with Hf), which ranks 0.66 J/m² behind: contact potential +2.01 eV and work of separation 3.45 J/m², with a bare work function of 3.20 eV for Hf₅Si₃ and Au–Si nearest across (its joined cell's furthest atom, of Au, moved 1.28 Å; less sure, for a rearranged joined cell)", "in the same DFT with Hf₅Si₃ ending in Hf₃Si₃, Hf₂ at 1.4 Å, Hf₃Si₃ at 2.7 Å, which ranks 1.13 J/m² behind: contact potential +0.99 eV and work of separation 2.86 J/m², with a bare work function of 4.22 eV for Hf₅Si₃ and Au–Si nearest across (its joined cell's furthest atom, of Au, moved 0.44 Å)"], "bonding": "shortest distance across 2.47 Å (Au–Si, the film's atom first); contacts within 1.17 times their covalent radii and 0.7 Å of both atoms' shortest: Au–Si 5.6 per nm² at 2.47–2.52 Å, Au–Hf 43.1 per nm² at 2.73–3.46 Å", "structure": {"cell_A": [[7.846, 0.0, 0.0], [-3.923, 6.795, 0.0], [0.0, 0.0, 38.4]], "symbols": "Hf Hf Hf Si Si Si Hf Hf Hf Hf Hf Si Si Si Hf Hf Hf Hf Hf Si Si Si Hf Hf Hf Hf Hf Si Si Si Hf Hf Hf Hf Hf Si Si Si Hf Hf Au Au Au Au Au Au Au Au Au Au Au Au Au Au Au Au Au Au Au Au Au Au Au Au Au Au Au Au Au Au Au Au Au Au Au", "substrate_atoms": 40, "positions_from_the_learned_potential_A": [[-2.96, 5.14, 7.66], [5.94, 0.0, 7.67], [0.96, 1.66, 7.66], [-1.52, 2.64, 7.59], [3.05, 0.0, 7.6], [2.4, 4.16, 7.6], [-0.0, 4.53, 8.72], [3.92, 2.27, 8.72], [6.85, 1.72, 10.29], [1.98, 0.0, 10.28], [2.93, 5.07, 10.29], [-2.39, 4.13, 10.23], [0.85, 6.79, 10.23], [1.54, 2.66, 10.23], [3.92, 2.26, 11.59], [-0.0, 4.53, 11.59], [-2.93, 5.08, 12.98], [5.86, 0.0, 12.98], [0.99, 1.72, 12.98], [-1.53, 2.65, 12.98], [3.06, 0.0, 12.98], [2.39, 4.14, 12.98], [0.0, 4.53, 14.34], [3.92, 2.26, 14.34], [-0.98, 1.71, 15.7], [1.97, 0.0, 15.7], [2.94, 5.09, 15.69], [-2.38, 4.13, 15.71], [0.84, 6.79, 15.71], [1.54, 2.67, 15.71], [3.94, 2.26, 17.11], [-0.02, 4.54, 17.11], [-2.93, 5.09, 18.38], [5.88, 0.01, 18.38], [0.98, 1.7, 18.35], [-1.57, 2.72, 18.34], [3.14, 0.0, 18.34], [2.35, 4.07, 18.26], [0.05, 4.5, 19.99], [3.88, 2.3, 19.99], [0.32, 3.7, 30.81], [2.0, 4.02, 28.45], [1.44, 2.4, 26.15], [-0.26, 2.19, 23.86], [1.54, 2.68, 21.58], [0.88, 0.79, 30.81], [2.56, 1.11, 28.45], [-1.92, 6.28, 26.15], [3.84, 6.6, 22.48], [1.96, 0.1, 20.56], [5.92, 1.76, 30.81], [-0.24, 2.08, 28.45], [7.04, 0.46, 26.15], [5.41, 0.15, 23.95], [-0.91, 1.73, 20.57], [-2.48, 4.67, 30.81], [-0.8, 4.99, 28.45], [-1.36, 3.37, 26.15], [-2.6, 4.67, 23.97], [-2.38, 4.23, 21.22], [2.56, 5.64, 30.81], [4.24, 5.96, 28.45], [3.68, 4.34, 26.15], [2.35, 4.2, 23.81], [2.89, 5.02, 20.5], [-0.24, 6.61, 30.81], [5.36, 0.14, 28.45], [0.88, 5.31, 26.15], [-0.13, 4.79, 22.81], [4.83, 0.05, 21.25], [3.12, 2.73, 30.81], [4.8, 3.05, 28.45], [4.24, 1.43, 26.15], [2.37, 0.56, 23.63], [4.22, 2.36, 22.81]], "relaxed_positions_A": [[-2.96, 5.14, 7.66], [5.94, 0.0, 7.67], [0.96, 1.66, 7.66], [-1.52, 2.64, 7.59], [3.05, 0.0, 7.6], [2.4, 4.16, 7.6], [-0.0, 4.53, 8.72], [3.92, 2.27, 8.72], [6.85, 1.72, 10.29], [1.98, 0.0, 10.28], [2.93, 5.07, 10.29], [-2.39, 4.13, 10.23], [0.85, 6.79, 10.23], [1.54, 2.66, 10.23], [3.92, 2.26, 11.59], [-0.0, 4.53, 11.59], [-2.93, 5.08, 12.98], [5.86, 0.0, 12.98], [0.99, 1.72, 12.98], [-1.53, 2.65, 12.98], [3.06, 0.0, 12.98], [2.39, 4.14, 12.98], [0.0, 4.53, 14.34], [3.92, 2.26, 14.34], [-0.98, 1.7, 15.69], [1.96, 0.0, 15.69], [2.94, 5.09, 15.68], [-2.38, 4.12, 15.71], [0.84, 6.79, 15.71], [1.55, 2.68, 15.71], [3.94, 2.25, 17.12], [-0.02, 4.54, 17.12], [-2.94, 5.1, 18.36], [5.88, 0.01, 18.36], [0.97, 1.69, 18.33], [-1.56, 2.72, 18.36], [3.14, 0.01, 18.36], [2.34, 4.06, 18.27], [0.02, 4.53, 20.0], [3.91, 2.3, 20.0], [0.32, 3.7, 30.78], [2.0, 4.03, 28.43], [1.44, 2.4, 26.13], [-0.28, 2.16, 23.85], [1.55, 2.71, 21.59], [0.88, 0.79, 30.78], [2.56, 1.11, 28.43], [-1.92, 6.29, 26.13], [3.82, 6.57, 22.5], [1.96, 0.14, 20.58], [5.92, 1.76, 30.78], [-0.24, 2.08, 28.43], [7.05, 0.46, 26.13], [5.39, 0.11, 23.96], [-0.88, 1.74, 20.59], [-2.48, 4.67, 30.78], [-0.8, 5.0, 28.43], [-1.36, 3.37, 26.13], [-2.59, 4.67, 23.97], [-2.4, 4.26, 21.24], [2.56, 5.64, 30.78], [4.24, 5.97, 28.43], [3.68, 4.35, 26.13], [2.37, 4.19, 23.78], [2.88, 5.01, 20.49], [-0.24, 6.61, 30.78], [5.36, 0.14, 28.43], [0.88, 5.32, 26.13], [-0.12, 4.78, 22.84], [4.86, 0.05, 21.26], [3.12, 2.73, 30.78], [4.8, 3.05, 28.43], [4.24, 1.43, 26.13], [2.37, 0.54, 23.59], [4.25, 2.35, 22.85]], "largest_force_eV_per_A": 0.012}, "notes_on_the_results": {"warnings": ["The joined cell has rearranged, moving an atom of Au in Au by 2.3 Å, and another search could end elsewhere."]}, "run_times": ["structure search with the learned potential PET-MAD and D3 (75 atoms): 180 s on 16 vCPUs (AMD EPYC).", "r²SCAN+rVV10 relaxation of a slab in our DFT code, 7 runs (35 to 75 atoms): 63 to 1,031 s each on 16 vCPUs (AMD EPYC, Intel Xeon).", "r²SCAN+rVV10 single point of a slab in our DFT code, 7 runs (35 to 75 atoms): 55 to 564 s each on 16 vCPUs (AMD EPYC, Intel Xeon)."]}